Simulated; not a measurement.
{"material": "amorphous Al₀.₇Ta₀.₃O₁.₈ on GaN", "family": "amorphous insulators on GaN and silicon carbide", "design": {"channel": "GaN", "host": "Al", "guest": "Ta", "share": 0.3, "nitrogen": 0}, "what": "one periodic stack of amorphous Al₀.₇Ta₀.₃O₁.₈ and GaN(0001), with two interfaces", "formula": "Al28Ga120Ta12H18N120O81", "method": "Quenched from the melt with the learned potential PET-MAD, and partly relaxed in r²SCAN with the channel's inner planes held. The barriers use this stack's line-up, HSE06 edges for the channel, and dielectric-dependent PBE0 edges for the vibrating glass. The channel is two mirrored halves, whose backs are capped with hydrogen and face each other across a gap.", "check_against_measurements": {"summary": "Barriers for holes were compared with 18 photoemission values from three groups, mostly of simple oxides on GaN. A change of insulator within one group's values was 0.63 eV off, against 1.03 eV for predicting no change, but among the metal oxides alone it was hardly better than predicting no change. Barriers for electrons failed the same check (1.6 eV off, no better than no change), and oxynitrides, the interface's own dipole and the other properties are unchecked.", "properties": {"barrier for holes": {"bar": "missed, with an error in a change of 0.63 eV, where 0.5 was allowed and predicting no change gives 1.03", "least_change_taken_as_resolved": "0.65 eV"}}, "failed": {"barrier for electrons": "an error in a change of 1.63 eV, against a bar of 0.50 and 1.60 for predicting no change"}}, "known_limit": "Against 12 measured cases on GaN and SiC, ten of this method's conduction edges were within about 0.8 eV, as often high as low. MgO's was about 3 eV too low, and that of an oxide of Al and Ti 1.5 eV too high. So a change in the barrier for electrons between insulators was no better than predicting none.", "caveats": ["By our own rule, a cell is partly crystallised if its cations' strongest Bragg peak is over half a perfect crystal's. Glassy ones have 0.15 to 0.4 of it, and some lie between.", "The hybrid's gaps of these glasses can miss those of real films by about 2 eV either way. Silica's is 9.9 eV against a measured 8.9 (Afanas'ev and Stesmans, 2000), and MgO's barriers on GaN are 2.3 eV for holes and 0.1 for electrons, against a measured 1.2 and 2.8 (Supardan and colleagues, 2019)."], "against_photoemission": "This very pair wasn't compared. In the check's Al₂O₃ on GaN, the insulator's conduction edge over the channel's valence edge is 0.13 eV above the median of 3 series of measurements (whose values span 0.8 eV), and the barrier for holes is within 0.1 eV of the median of 2 series of measurements (whose values span 0.8 eV). This design may miss by another amount.", "quench_ps": 13.8, "partly_crystallised": false, "strongest_bragg_peak_of_the_cations": 0.208, "barriers_ev": {"electrons": 1.788, "holes": 1.701}, "r2scan_gap_at_one_k_point_ev": 2.357, "largest_force_left_ev_angstrom": 0.128, "structure_from_learned_potential": {"lattice_angstrom": [[9.567, 5.524, 0.0], [-9.567, 5.524, 0.0], [0.0, 0.0, 45.424]], "sites_fractional": [["Ga", 0.0046, 0.4972, 0.618], ["Ga", 0.1703, 0.8331, 0.6183], ["Ga", 0.0102, 0.0055, 0.6198], ["Ga", 0.1682, 0.3318, 0.6144], ["Ga", 0.3323, 0.6606, 0.619], ["Ga", 0.3368, 0.1633, 0.6144], ["Ga", 0.5015, 0.4966, 0.6193], ["Ga", 0.6712, 0.8312, 0.6178], ["Ga", 0.4985, 0.9923, 0.6167], ["Ga", 0.6708, 0.3307, 0.6153], ["Ga", 0.8376, 0.6659, 0.619], ["Ga", 0.8357, 0.1642, 0.6173], ["N", 0.1664, 0.6655, 0.6038], ["N", 0.336, 0.9966, 0.6026], ["N", 0.1719, 0.1666, 0.6021], ["N", 0.3381, 0.4976, 0.6031], ["N", 0.4999, 0.8266, 0.6036], ["N", 0.5049, 0.332, 0.6028], ["N", 0.6699, 0.663, 0.6048], ["N", 0.842, 0.0014, 0.6041], ["N", 0.6669, 0.1612, 0.6032], ["N", 0.8379, 0.5001, 0.6042], ["N", 0.0028, 0.8346, 0.6053], ["N", 0.9996, 0.3297, 0.6024], ["Ga", 0.1669, 0.6666, 0.561], ["Ga", 0.3336, 0.999, 0.5599], ["Ga", 0.1665, 0.1661, 0.5598], ["Ga", 0.3349, 0.5006, 0.5605], ["Ga", 0.4996, 0.8318, 0.5608], ["Ga", 0.5007, 0.3341, 0.5601], ["Ga", 0.667, 0.6659, 0.5613], ["Ga", 0.8351, 0.0004, 0.561], ["Ga", 0.6665, 0.1655, 0.5602], ["Ga", 0.8347, 0.5009, 0.5607], ["Ga", 0.0005, 0.834, 0.5615], ["Ga", 0.9994, 0.3329, 0.56], ["N", 0.0, 0.5, 0.5464], ["N", 0.1667, 0.8333, 0.5464], ["N", 0.0, 0.0, 0.5464], ["N", 0.1667, 0.3333, 0.5464], ["N", 0.3333, 0.6667, 0.5464], ["N", 0.3333, 0.1667, 0.5464], ["N", 0.5, 0.5, 0.5464], ["N", 0.6667, 0.8333, 0.5464], ["N", 0.5, 0.0, 0.5464], ["N", 0.6667, 0.3333, 0.5464], ["N", 0.8333, 0.6667, 0.5464], ["N", 0.8333, 0.1667, 0.5464], ["Ga", 0.0, 0.5, 0.5033], ["Ga", 0.1667, 0.8333, 0.5033], ["Ga", 0.0, 0.0, 0.5033], ["Ga", 0.1667, 0.3333, 0.5033], ["Ga", 0.3333, 0.6667, 0.5033], ["Ga", 0.3333, 0.1667, 0.5033], ["Ga", 0.5, 0.5, 0.5033], ["Ga", 0.6667, 0.8333, 0.5033], ["Ga", 0.5, 0.0, 0.5033], ["Ga", 0.6667, 0.3333, 0.5033], ["Ga", 0.8333, 0.6667, 0.5033], ["Ga", 0.8333, 0.1667, 0.5033], ["N", 0.1667, 0.6667, 0.4892], ["N", 0.3333, 1.0, 0.4892], ["N", 0.1667, 0.1667, 0.4892], ["N", 0.3333, 0.5, 0.4892], ["N", 0.5, 0.8333, 0.4892], ["N", 0.5, 0.3333, 0.4892], ["N", 0.6667, 0.6667, 0.4892], ["N", 0.8333, 1.0, 0.4892], ["N", 0.6667, 0.1667, 0.4892], ["N", 0.8333, 0.5, 0.4892], ["N", 0.0, 0.8333, 0.4892], ["N", 1.0, 0.3333, 0.4892], ["Ga", 0.1667, 0.6667, 0.4462], ["Ga", 0.3333, 1.0, 0.4462], ["Ga", 0.1667, 0.1667, 0.4462], ["Ga", 0.3333, 0.5, 0.4462], ["Ga", 0.5, 0.8333, 0.4462], ["Ga", 0.5, 0.3333, 0.4462], ["Ga", 0.6667, 0.6667, 0.4462], ["Ga", 0.8333, 1.0, 0.4462], ["Ga", 0.6667, 0.1667, 0.4462], ["Ga", 0.8333, 0.5, 0.4462], ["Ga", 0.0, 0.8333, 0.4462], ["Ga", 1.0, 0.3333, 0.4462], ["N", 0.0, 0.5, 0.4321], ["N", 0.1667, 0.8333, 0.4321], ["N", 0.0, 0.0, 0.4321], ["N", 0.1667, 0.3333, 0.4321], ["N", 0.3333, 0.6667, 0.4321], ["N", 0.3333, 0.1667, 0.4321], ["N", 0.5, 0.5, 0.4321], ["N", 0.6667, 0.8333, 0.4321], ["N", 0.5, 0.0, 0.4321], ["N", 0.6667, 0.3333, 0.4321], ["N", 0.8333, 0.6667, 0.4321], ["N", 0.8333, 0.1667, 0.4321], ["Ga", 0.0, 0.5, 0.389], ["Ga", 0.1667, 0.8333, 0.389], ["Ga", 0.0, 0.0, 0.389], ["Ga", 0.1667, 0.3333, 0.389], ["Ga", 0.3333, 0.6667, 0.389], ["Ga", 0.3333, 0.1667, 0.389], ["Ga", 0.5, 0.5, 0.389], ["Ga", 0.6667, 0.8333, 0.389], ["Ga", 0.5, 0.0, 0.389], ["Ga", 0.6667, 0.3333, 0.389], ["Ga", 0.8333, 0.6667, 0.389], ["Ga", 0.8333, 0.1667, 0.389], ["N", 0.1667, 0.6667, 0.3749], ["N", 0.3333, 1.0, 0.3749], ["N", 0.1667, 0.1667, 0.3749], ["N", 0.3333, 0.5, 0.3749], ["N", 0.5, 0.8333, 0.3749], ["N", 0.5, 0.3333, 0.3749], ["N", 0.6667, 0.6667, 0.3749], ["N", 0.8333, 1.0, 0.3749], ["N", 0.6667, 0.1667, 0.3749], ["N", 0.8333, 0.5, 0.3749], ["N", 0.0, 0.8333, 0.3749], ["N", 1.0, 0.3333, 0.3749], ["H", 0.3333, 1.0, 0.3524], ["H", 0.1667, 0.1667, 0.3524], ["H", 0.3333, 0.5, 0.3524], ["H", 0.5, 0.8333, 0.3524], ["H", 0.6667, 0.6667, 0.3524], ["H", 0.6667, 0.1667, 0.3524], ["H", 0.8333, 0.5, 0.3524], ["H", 0.0, 0.8333, 0.3524], ["H", 1.0, 0.3333, 0.3524], ["Ga", 0.0069, 0.5008, 0.0005], ["Ga", 0.1697, 0.8369, 0.0003], ["Ga", 0.0039, 0.0006, 0.9994], ["Ga", 0.1677, 0.3304, 0.9992], ["Ga", 0.334, 0.6663, 0.9986], ["Ga", 0.3337, 0.1682, 0.9991], ["Ga", 0.5019, 0.504, 0.9992], ["Ga", 0.6757, 0.8348, 0.0005], ["Ga", 0.5047, 0.0038, 0.0021], ["Ga", 0.6721, 0.3368, 0.9996], ["Ga", 0.8352, 0.6625, 0.9991], ["Ga", 0.8387, 0.1689, 0.0031], ["N", 0.1697, 0.6692, 0.0145], ["N", 0.3392, 0.0053, 0.0147], ["N", 0.1683, 0.166, 0.0148], ["N", 0.3317, 0.5001, 0.0135], ["N", 0.5044, 0.8338, 0.0127], ["N", 0.5037, 0.3354, 0.0127], ["N", 0.6728, 0.6678, 0.015], ["N", 0.8385, 0.0022, 0.0153], ["N", 0.6698, 0.1693, 0.0146], ["N", 0.8387, 0.4995, 0.0141], ["N", 0.9998, 0.8318, 0.0132], ["N", 0.0043, 0.3352, 0.015], ["Ga", 0.1671, 0.667, 0.057], ["Ga", 0.3337, 0.0012, 0.0573], ["Ga", 0.1667, 0.1666, 0.057], ["Ga", 0.3329, 0.4999, 0.0564], ["Ga", 0.5003, 0.8325, 0.0566], ["Ga", 0.5003, 0.3337, 0.0563], ["Ga", 0.6677, 0.6666, 0.0571], ["Ga", 0.8343, 0.9997, 0.0576], ["Ga", 0.6671, 0.1675, 0.0576], ["Ga", 0.8342, 0.5003, 0.0569], ["Ga", 0.9995, 0.8329, 0.0565], ["Ga", 0.0015, 0.3342, 0.0575], ["N", 0.0, 0.5, 0.0713], ["N", 0.1667, 0.8333, 0.0713], ["N", 0.0, 0.0, 0.0713], ["N", 0.1667, 0.3333, 0.0713], ["N", 0.3333, 0.6667, 0.0713], ["N", 0.3333, 0.1667, 0.0713], ["N", 0.5, 0.5, 0.0713], ["N", 0.6667, 0.8333, 0.0713], ["N", 0.5, 0.0, 0.0713], ["N", 0.6667, 0.3333, 0.0713], ["N", 0.8333, 0.6667, 0.0713], ["N", 0.8333, 0.1667, 0.0713], ["Ga", 0.0, 0.5, 0.1144], ["Ga", 0.1667, 0.8333, 0.1144], ["Ga", 0.0, 0.0, 0.1144], ["Ga", 0.1667, 0.3333, 0.1144], ["Ga", 0.3333, 0.6667, 0.1144], ["Ga", 0.3333, 0.1667, 0.1144], ["Ga", 0.5, 0.5, 0.1144], ["Ga", 0.6667, 0.8333, 0.1144], ["Ga", 0.5, 0.0, 0.1144], ["Ga", 0.6667, 0.3333, 0.1144], ["Ga", 0.8333, 0.6667, 0.1144], ["Ga", 0.8333, 0.1667, 0.1144], ["N", 0.1667, 0.6667, 0.1284], ["N", 0.3333, 1.0, 0.1284], ["N", 0.1667, 0.1667, 0.1284], ["N", 0.3333, 0.5, 0.1284], ["N", 0.5, 0.8333, 0.1284], ["N", 0.5, 0.3333, 0.1284], ["N", 0.6667, 0.6667, 0.1284], ["N", 0.8333, 1.0, 0.1284], ["N", 0.6667, 0.1667, 0.1284], ["N", 0.8333, 0.5, 0.1284], ["N", 0.0, 0.8333, 0.1284], ["N", 1.0, 0.3333, 0.1284], ["Ga", 0.1667, 0.6667, 0.1715], ["Ga", 0.3333, 1.0, 0.1715], ["Ga", 0.1667, 0.1667, 0.1715], ["Ga", 0.3333, 0.5, 0.1715], ["Ga", 0.5, 0.8333, 0.1715], ["Ga", 0.5, 0.3333, 0.1715], ["Ga", 0.6667, 0.6667, 0.1715], ["Ga", 0.8333, 1.0, 0.1715], ["Ga", 0.6667, 0.1667, 0.1715], ["Ga", 0.8333, 0.5, 0.1715], ["Ga", 0.0, 0.8333, 0.1715], ["Ga", 1.0, 0.3333, 0.1715], ["N", 0.0, 0.5, 0.1856], ["N", 0.1667, 0.8333, 0.1856], ["N", 0.0, 0.0, 0.1856], ["N", 0.1667, 0.3333, 0.1856], ["N", 0.3333, 0.6667, 0.1856], ["N", 0.3333, 0.1667, 0.1856], ["N", 0.5, 0.5, 0.1856], ["N", 0.6667, 0.8333, 0.1856], ["N", 0.5, 0.0, 0.1856], ["N", 0.6667, 0.3333, 0.1856], ["N", 0.8333, 0.6667, 0.1856], ["N", 0.8333, 0.1667, 0.1856], ["Ga", 0.0, 0.5, 0.2287], ["Ga", 0.1667, 0.8333, 0.2287], ["Ga", 0.0, 0.0, 0.2287], ["Ga", 0.1667, 0.3333, 0.2287], ["Ga", 0.3333, 0.6667, 0.2287], ["Ga", 0.3333, 0.1667, 0.2287], ["Ga", 0.5, 0.5, 0.2287], ["Ga", 0.6667, 0.8333, 0.2287], ["Ga", 0.5, 0.0, 0.2287], ["Ga", 0.6667, 0.3333, 0.2287], ["Ga", 0.8333, 0.6667, 0.2287], ["Ga", 0.8333, 0.1667, 0.2287], ["N", 0.1667, 0.6667, 0.2428], ["N", 0.3333, 1.0, 0.2428], ["N", 0.1667, 0.1667, 0.2428], ["N", 0.3333, 0.5, 0.2428], ["N", 0.5, 0.8333, 0.2428], ["N", 0.5, 0.3333, 0.2428], ["N", 0.6667, 0.6667, 0.2428], ["N", 0.8333, 1.0, 0.2428], ["N", 0.6667, 0.1667, 0.2428], ["N", 0.8333, 0.5, 0.2428], ["N", 0.0, 0.8333, 0.2428], ["N", 1.0, 0.3333, 0.2428], ["H", 0.3333, 1.0, 0.2653], ["H", 0.1667, 0.1667, 0.2653], ["H", 0.3333, 0.5, 0.2653], ["H", 0.5, 0.8333, 0.2653], ["H", 0.6667, 0.6667, 0.2653], ["H", 0.6667, 0.1667, 0.2653], ["H", 0.8333, 0.5, 0.2653], ["H", 0.0, 0.8333, 0.2653], ["H", 1.0, 0.3333, 0.2653], ["Ta", 0.833, 0.6612, 0.7002], ["O", 0.4003, 0.5655, 0.8685], ["O", 0.99, 0.1573, 0.918], ["O", 0.7249, 0.1575, 0.7561], ["Ta", 0.5146, 0.8027, 0.728], ["O", 0.9305, 0.4463, 0.8599], ["O", 0.6825, 0.9944, 0.8048], ["O", 0.8319, 0.1557, 0.9621], ["O", 0.6214, 0.1993, 0.9012], ["O", 0.2706, 0.3024, 0.9059], ["O", 0.5385, 0.6747, 0.8102], ["Al", 0.1705, 0.4756, 0.6754], ["O", 0.1673, 0.0016, 0.9075], ["O", 0.1596, 0.4764, 0.9134], ["Al", 0.1647, 0.6166, 0.9333], ["O", 0.1191, 0.622, 0.7595], ["Al", 0.4125, 0.5384, 0.7862], ["O", 0.6602, 0.5143, 0.7087], ["Al", 0.5191, 0.3165, 0.6704], ["O", 0.6744, 0.3257, 0.6578], ["O", 0.2095, 0.8635, 0.6579], ["O", 0.196, 0.8347, 0.786], ["O", 0.0153, 0.4929, 0.9592], ["Al", 0.5545, 0.0899, 0.7437], ["O", 0.5846, 0.8764, 0.8595], ["Al", 0.0225, 0.3263, 0.9348], ["O", 0.5, 0.9736, 0.6584], ["O", 0.1848, 0.8957, 0.7183], ["O", 0.9646, 0.236, 0.8163], ["O", 0.3057, 0.1776, 0.9595], ["Al", 0.6661, 0.9892, 0.6705], ["O", 0.459, 0.4674, 0.756], ["Al", 0.5432, 0.8204, 0.7879], ["O", 0.7648, 0.4842, 0.8997], ["Ta", 0.7656, 0.5305, 0.7935], ["Al", 0.0346, 0.5959, 0.841], ["O", 0.9085, 0.6134, 0.8198], ["O", 0.9907, 0.3173, 0.7617], ["O", 0.5833, 0.3962, 0.8104], ["Al", 0.9521, 0.1922, 0.8548], ["O", 0.141, 0.7594, 0.8594], ["O", 0.6912, 0.8606, 0.6565], ["O", 0.1325, 0.1307, 0.7144], ["Al", 0.1224, 0.9377, 0.7979], ["O", 0.7141, 0.6987, 0.8533], ["O", 0.2933, 0.6201, 0.6569], ["Al", 0.1095, 0.772, 0.7497], ["O", 0.8056, 0.6198, 0.9583], ["O", 0.679, 0.6946, 0.91], ["O", 0.3143, 0.7007, 0.959], ["Al", 0.8286, 0.8424, 0.7579], ["O", 0.0024, 0.0154, 0.9588], ["Al", 0.8271, 0.3253, 0.673], ["O", 0.2758, 0.4061, 0.8037], ["O", 0.9913, 0.4492, 0.6576], ["Ta", 0.1728, 0.156, 0.9315], ["O", 0.9333, 0.7808, 0.8823], ["Ta", 0.1179, 0.8148, 0.8965], ["Ta", 0.6768, 0.1649, 0.936], ["Al", 0.7978, 0.3383, 0.8835], ["O", 0.651, 0.8108, 0.7577], ["O", 0.8229, 0.4415, 0.769], ["O", 0.2801, 0.8016, 0.9122], ["O", 0.7123, 0.0127, 0.9183], ["Ta", 0.4585, 0.199, 0.805], ["O", 0.4751, 0.0796, 0.7094], ["Al", 0.1388, 0.3989, 0.8216], ["O", 0.4875, 0.9179, 0.7576], ["O", 0.516, 0.5544, 0.9618], ["O", 0.6434, 0.9607, 0.7084], ["O", 0.7068, 0.3308, 0.9588], ["Al", 0.6739, 0.6724, 0.9468], ["O", 0.0334, 0.8919, 0.7609], ["Al", 0.7571, 0.6338, 0.8871], ["O", 0.3478, 0.7776, 0.707], ["Ta", 0.4577, 0.4679, 0.7157], ["O", 0.8797, 0.8401, 0.7172], ["O", 0.1236, 0.3364, 0.8592], ["O", 0.1046, 0.4841, 0.7099], ["O", 0.4162, 0.2825, 0.7029], ["O", 0.4109, 0.8238, 0.8122], ["Al", 0.887, 0.8556, 0.8516], ["O", 0.2006, 0.8693, 0.9616], ["Al", 0.5445, 0.9642, 0.831], ["O", 0.7293, 0.8472, 0.9612], ["Al", 0.0692, 0.9624, 0.7244], ["O", 0.5223, 0.6581, 0.7072], ["O", 0.8687, 0.3309, 0.9195], ["Al", 0.852, 0.0186, 0.943], ["O", 0.7983, 0.1601, 0.6591], ["Ta", 0.8503, 0.1437, 0.7803], ["O", 0.9609, 0.6419, 0.7235], ["O", 0.0769, 0.0544, 0.6585], ["Al", 0.2578, 0.4355, 0.8867], ["Al", 0.3453, 0.8707, 0.9472], ["O", 0.4931, 0.1733, 0.7677], ["O", 0.9894, 0.9015, 0.8213], ["Al", 0.8539, 0.502, 0.9365], ["Ta", 0.9753, 0.4497, 0.7383], ["O", 0.266, 0.106, 0.8063], ["O", 0.14, 0.306, 0.9595], ["O", 0.3552, 0.1731, 0.6557], ["O", 0.9014, 0.0229, 0.7655], ["O", 0.3798, 0.6664, 0.7683], ["Ta", 0.218, 0.213, 0.6788], ["O", 0.8621, 0.667, 0.6604], ["O", 0.1471, 0.5658, 0.8173], ["O", 0.7925, 0.1761, 0.8675], ["O", 0.0218, 0.6472, 0.9199], ["O", 0.1513, 0.3194, 0.6555], ["Al", 0.2539, 0.7053, 0.7903], ["Al", 0.5446, 0.6893, 0.85], ["O", 0.509, 0.0167, 0.9582], ["O", 0.8269, 0.354, 0.7102], ["O", 0.7781, 0.674, 0.7709], ["O", 0.8797, 0.0062, 0.8637], ["Ta", 0.3409, 0.9211, 0.6881], ["Al", 0.7282, 0.0012, 0.8802], ["O", 0.2767, 0.4052, 0.7], ["O", 0.5029, 0.4595, 0.6586], ["O", 0.5192, 0.109, 0.8304]]}, "structure_after_r2scan": {"lattice_angstrom": [[9.567, 5.524, 0.0], [-9.567, 5.524, 0.0], [0.0, 0.0, 45.424]], "sites_fractional": [["Ga", 0.0012, 0.4974, 0.6179], ["Ga", 0.1672, 0.8326, 0.6179], ["Ga", 0.0075, 0.0056, 0.6198], ["Ga", 0.1651, 0.332, 0.6144], ["Ga", 0.329, 0.6605, 0.6191], ["Ga", 0.3337, 0.1632, 0.6148], ["Ga", 0.4983, 0.4967, 0.6191], ["Ga", 0.6681, 0.832, 0.6179], ["Ga", 0.4952, 0.9926, 0.6169], ["Ga", 0.6669, 0.3306, 0.6155], ["Ga", 0.8345, 0.6664, 0.6189], ["Ga", 0.8329, 0.1647, 0.6177], ["N", 0.1635, 0.6653, 0.6036], ["N", 0.3333, 0.9971, 0.6027], ["N", 0.1697, 0.1671, 0.6022], ["N", 0.335, 0.4978, 0.6031], ["N", 0.4969, 0.8272, 0.6037], ["N", 0.5017, 0.3317, 0.6028], ["N", 0.6672, 0.6638, 0.6049], ["N", 0.8397, 0.0021, 0.6043], ["N", 0.6643, 0.1615, 0.6034], ["N", 0.8346, 0.5002, 0.6042], ["N", 0.0001, 0.8348, 0.6052], ["N", 0.9966, 0.3299, 0.6025], ["Ga", 0.1665, 0.6666, 0.5609], ["Ga", 0.3335, 0.9992, 0.56], ["Ga", 0.1664, 0.1663, 0.5599], ["Ga", 0.3345, 0.5006, 0.5606], ["Ga", 0.4992, 0.8318, 0.5609], ["Ga", 0.5002, 0.3339, 0.5602], ["Ga", 0.6667, 0.6662, 0.5613], ["Ga", 0.8349, 0.0007, 0.5611], ["Ga", 0.6663, 0.1655, 0.5604], ["Ga", 0.8342, 0.5009, 0.5608], ["Ga", 0.0001, 0.834, 0.5614], ["Ga", 0.999, 0.3328, 0.56], ["N", 0.0, 0.5, 0.5464], ["N", 0.1667, 0.8333, 0.5464], ["N", 0.0, 0.0, 0.5464], ["N", 0.1667, 0.3333, 0.5464], ["N", 0.3333, 0.6667, 0.5464], ["N", 0.3333, 0.1667, 0.5464], ["N", 0.5, 0.5, 0.5464], ["N", 0.6667, 0.8333, 0.5464], ["N", 0.5, 0.0, 0.5464], ["N", 0.6667, 0.3333, 0.5464], ["N", 0.8333, 0.6667, 0.5464], ["N", 0.8333, 0.1667, 0.5464], ["Ga", 0.0, 0.5, 0.5033], ["Ga", 0.1667, 0.8333, 0.5033], ["Ga", 0.0, 0.0, 0.5033], ["Ga", 0.1667, 0.3333, 0.5033], ["Ga", 0.3333, 0.6667, 0.5033], ["Ga", 0.3333, 0.1667, 0.5033], ["Ga", 0.5, 0.5, 0.5033], ["Ga", 0.6667, 0.8333, 0.5033], ["Ga", 0.5, 0.0, 0.5033], ["Ga", 0.6667, 0.3333, 0.5033], ["Ga", 0.8333, 0.6667, 0.5033], ["Ga", 0.8333, 0.1667, 0.5033], ["N", 0.1667, 0.6667, 0.4892], ["N", 0.3333, 1.0, 0.4892], ["N", 0.1667, 0.1667, 0.4892], ["N", 0.3333, 0.5, 0.4892], ["N", 0.5, 0.8333, 0.4892], ["N", 0.5, 0.3333, 0.4892], ["N", 0.6667, 0.6667, 0.4892], ["N", 0.8333, 1.0, 0.4892], ["N", 0.6667, 0.1667, 0.4892], ["N", 0.8333, 0.5, 0.4892], ["N", 0.0, 0.8333, 0.4892], ["N", 1.0, 0.3333, 0.4892], ["Ga", 0.1667, 0.6667, 0.4462], ["Ga", 0.3333, 1.0, 0.4462], ["Ga", 0.1667, 0.1667, 0.4462], ["Ga", 0.3333, 0.5, 0.4462], ["Ga", 0.5, 0.8333, 0.4462], ["Ga", 0.5, 0.3333, 0.4462], ["Ga", 0.6667, 0.6667, 0.4462], ["Ga", 0.8333, 1.0, 0.4462], ["Ga", 0.6667, 0.1667, 0.4462], ["Ga", 0.8333, 0.5, 0.4462], ["Ga", 0.0, 0.8333, 0.4462], ["Ga", 1.0, 0.3333, 0.4462], ["N", 0.0, 0.5, 0.4321], ["N", 0.1667, 0.8333, 0.4321], ["N", 0.0, 0.0, 0.4321], ["N", 0.1667, 0.3333, 0.4321], ["N", 0.3333, 0.6667, 0.4321], ["N", 0.3333, 0.1667, 0.4321], ["N", 0.5, 0.5, 0.4321], ["N", 0.6667, 0.8333, 0.4321], ["N", 0.5, 0.0, 0.4321], ["N", 0.6667, 0.3333, 0.4321], ["N", 0.8333, 0.6667, 0.4321], ["N", 0.8333, 0.1667, 0.4321], ["Ga", 0.0, 0.5, 0.389], ["Ga", 0.1667, 0.8333, 0.389], ["Ga", 0.0, 0.0, 0.389], ["Ga", 0.1667, 0.3333, 0.389], ["Ga", 0.3333, 0.6667, 0.389], ["Ga", 0.3333, 0.1667, 0.389], ["Ga", 0.5, 0.5, 0.389], ["Ga", 0.6667, 0.8333, 0.389], ["Ga", 0.5, 0.0, 0.389], ["Ga", 0.6667, 0.3333, 0.389], ["Ga", 0.8333, 0.6667, 0.389], ["Ga", 0.8333, 0.1667, 0.389], ["N", 0.1667, 0.6667, 0.3749], ["N", 0.3333, 1.0, 0.3749], ["N", 0.1667, 0.1667, 0.3749], ["N", 0.3333, 0.5, 0.3749], ["N", 0.5, 0.8333, 0.3749], ["N", 0.5, 0.3333, 0.3749], ["N", 0.6667, 0.6667, 0.3749], ["N", 0.8333, 1.0, 0.3749], ["N", 0.6667, 0.1667, 0.3749], ["N", 0.8333, 0.5, 0.3749], ["N", 0.0, 0.8333, 0.3749], ["N", 1.0, 0.3333, 0.3749], ["H", 0.3333, 1.0, 0.3524], ["H", 0.1667, 0.1667, 0.3524], ["H", 0.3333, 0.5, 0.3524], ["H", 0.5, 0.8333, 0.3524], ["H", 0.6667, 0.6667, 0.3524], ["H", 0.6667, 0.1667, 0.3524], ["H", 0.8333, 0.5, 0.3524], ["H", 0.0, 0.8333, 0.3524], ["H", 1.0, 0.3333, 0.3524], ["Ga", 0.0048, 0.5015, 0.0005], ["Ga", 0.1667, 0.8375, 0.0005], ["Ga", 0.0011, 0.0014, 0.9994], ["Ga", 0.165, 0.3307, 0.9991], ["Ga", 0.3313, 0.6669, 0.9983], ["Ga", 0.3308, 0.169, 0.9988], ["Ga", 0.499, 0.5049, 0.9993], ["Ga", 0.6732, 0.8359, 0.0008], ["Ga", 0.5012, 0.0038, 0.0022], ["Ga", 0.6695, 0.3376, 0.9999], ["Ga", 0.8323, 0.6631, 0.9991], ["Ga", 0.8362, 0.1698, 0.0031], ["N", 0.1676, 0.6698, 0.0145], ["N", 0.3365, 0.0061, 0.0146], ["N", 0.1661, 0.1665, 0.0146], ["N", 0.329, 0.5005, 0.0134], ["N", 0.5018, 0.8343, 0.0126], ["N", 0.5011, 0.3358, 0.0125], ["N", 0.6706, 0.6688, 0.0149], ["N", 0.8365, 0.0035, 0.0152], ["N", 0.6673, 0.1695, 0.0144], ["N", 0.8368, 0.5005, 0.014], ["N", 0.9971, 0.8326, 0.0132], ["N", 0.002, 0.3356, 0.0149], ["Ga", 0.1669, 0.667, 0.057], ["Ga", 0.3333, 0.0013, 0.0573], ["Ga", 0.1664, 0.1668, 0.057], ["Ga", 0.3324, 0.5, 0.0564], ["Ga", 0.4999, 0.8325, 0.0567], ["Ga", 0.4997, 0.3336, 0.0563], ["Ga", 0.6675, 0.6667, 0.0572], ["Ga", 0.8342, 0.0, 0.0576], ["Ga", 0.6666, 0.1674, 0.0576], ["Ga", 0.8342, 0.5006, 0.057], ["Ga", 0.999, 0.833, 0.0566], ["Ga", 0.0013, 0.3344, 0.0575], ["N", 0.0, 0.5, 0.0713], ["N", 0.1667, 0.8333, 0.0713], ["N", 0.0, 0.0, 0.0713], ["N", 0.1667, 0.3333, 0.0713], ["N", 0.3333, 0.6667, 0.0713], ["N", 0.3333, 0.1667, 0.0713], ["N", 0.5, 0.5, 0.0713], ["N", 0.6667, 0.8333, 0.0713], ["N", 0.5, 0.0, 0.0713], ["N", 0.6667, 0.3333, 0.0713], ["N", 0.8333, 0.6667, 0.0713], ["N", 0.8333, 0.1667, 0.0713], ["Ga", 0.0, 0.5, 0.1144], ["Ga", 0.1667, 0.8333, 0.1144], ["Ga", 0.0, 0.0, 0.1144], ["Ga", 0.1667, 0.3333, 0.1144], ["Ga", 0.3333, 0.6667, 0.1144], ["Ga", 0.3333, 0.1667, 0.1144], ["Ga", 0.5, 0.5, 0.1144], ["Ga", 0.6667, 0.8333, 0.1144], ["Ga", 0.5, 0.0, 0.1144], ["Ga", 0.6667, 0.3333, 0.1144], ["Ga", 0.8333, 0.6667, 0.1144], ["Ga", 0.8333, 0.1667, 0.1144], ["N", 0.1667, 0.6667, 0.1284], ["N", 0.3333, 1.0, 0.1284], ["N", 0.1667, 0.1667, 0.1284], ["N", 0.3333, 0.5, 0.1284], ["N", 0.5, 0.8333, 0.1284], ["N", 0.5, 0.3333, 0.1284], ["N", 0.6667, 0.6667, 0.1284], ["N", 0.8333, 1.0, 0.1284], ["N", 0.6667, 0.1667, 0.1284], ["N", 0.8333, 0.5, 0.1284], ["N", 0.0, 0.8333, 0.1284], ["N", 1.0, 0.3333, 0.1284], ["Ga", 0.1667, 0.6667, 0.1715], ["Ga", 0.3333, 1.0, 0.1715], ["Ga", 0.1667, 0.1667, 0.1715], ["Ga", 0.3333, 0.5, 0.1715], ["Ga", 0.5, 0.8333, 0.1715], ["Ga", 0.5, 0.3333, 0.1715], ["Ga", 0.6667, 0.6667, 0.1715], ["Ga", 0.8333, 1.0, 0.1715], ["Ga", 0.6667, 0.1667, 0.1715], ["Ga", 0.8333, 0.5, 0.1715], ["Ga", 0.0, 0.8333, 0.1715], ["Ga", 1.0, 0.3333, 0.1715], ["N", 0.0, 0.5, 0.1856], ["N", 0.1667, 0.8333, 0.1856], ["N", 0.0, 0.0, 0.1856], ["N", 0.1667, 0.3333, 0.1856], ["N", 0.3333, 0.6667, 0.1856], ["N", 0.3333, 0.1667, 0.1856], ["N", 0.5, 0.5, 0.1856], ["N", 0.6667, 0.8333, 0.1856], ["N", 0.5, 0.0, 0.1856], ["N", 0.6667, 0.3333, 0.1856], ["N", 0.8333, 0.6667, 0.1856], ["N", 0.8333, 0.1667, 0.1856], ["Ga", 0.0, 0.5, 0.2287], ["Ga", 0.1667, 0.8333, 0.2287], ["Ga", 0.0, 0.0, 0.2287], ["Ga", 0.1667, 0.3333, 0.2287], ["Ga", 0.3333, 0.6667, 0.2287], ["Ga", 0.3333, 0.1667, 0.2287], ["Ga", 0.5, 0.5, 0.2287], ["Ga", 0.6667, 0.8333, 0.2287], ["Ga", 0.5, 0.0, 0.2287], ["Ga", 0.6667, 0.3333, 0.2287], ["Ga", 0.8333, 0.6667, 0.2287], ["Ga", 0.8333, 0.1667, 0.2287], ["N", 0.1667, 0.6667, 0.2428], ["N", 0.3333, 1.0, 0.2428], ["N", 0.1667, 0.1667, 0.2428], ["N", 0.3333, 0.5, 0.2428], ["N", 0.5, 0.8333, 0.2428], ["N", 0.5, 0.3333, 0.2428], ["N", 0.6667, 0.6667, 0.2428], ["N", 0.8333, 1.0, 0.2428], ["N", 0.6667, 0.1667, 0.2428], ["N", 0.8333, 0.5, 0.2428], ["N", 0.0, 0.8333, 0.2428], ["N", 1.0, 0.3333, 0.2428], ["H", 0.3333, 1.0, 0.2653], ["H", 0.1667, 0.1667, 0.2653], ["H", 0.3333, 0.5, 0.2653], ["H", 0.5, 0.8333, 0.2653], ["H", 0.6667, 0.6667, 0.2653], ["H", 0.6667, 0.1667, 0.2653], ["H", 0.8333, 0.5, 0.2653], ["H", 0.0, 0.8333, 0.2653], ["H", 1.0, 0.3333, 0.2653], ["Ta", 0.8203, 0.6667, 0.7001], ["O", 0.3865, 0.5654, 0.8685], ["O", 0.9824, 0.1588, 0.918], ["O", 0.7095, 0.1611, 0.7563], ["Ta", 0.5034, 0.8063, 0.7282], ["O", 0.9148, 0.4452, 0.8596], ["O", 0.6661, 0.9974, 0.805], ["O", 0.8293, 0.1607, 0.9618], ["O", 0.6101, 0.1991, 0.902], ["O", 0.2622, 0.302, 0.9052], ["O", 0.5226, 0.6777, 0.8106], ["Al", 0.1611, 0.4763, 0.6756], ["O", 0.1547, 0.9999, 0.9073], ["O", 0.1492, 0.4748, 0.9135], ["Al", 0.1559, 0.6161, 0.9334], ["O", 0.1084, 0.628, 0.7587], ["Al", 0.3968, 0.5411, 0.7867], ["O", 0.6486, 0.5166, 0.7088], ["Al", 0.5118, 0.3182, 0.6711], ["O", 0.6663, 0.3267, 0.6578], ["O", 0.2001, 0.8608, 0.6575], ["O", 0.1788, 0.837, 0.786], ["O", 0.0098, 0.4905, 0.9592], ["Al", 0.538, 0.0923, 0.7446], ["O", 0.5694, 0.8776, 0.8596], ["Al", 0.0122, 0.3263, 0.9356], ["O", 0.4921, 0.9763, 0.6586], ["O", 0.1726, 0.9014, 0.7179], ["O", 0.9487, 0.2383, 0.8167], ["O", 0.3001, 0.1775, 0.9591], ["Al", 0.6578, 0.9913, 0.6708], ["O", 0.4464, 0.4719, 0.7566], ["Al", 0.5275, 0.8232, 0.7882], ["O", 0.7513, 0.4832, 0.9], ["Ta", 0.7505, 0.5346, 0.7935], ["Al", 0.0178, 0.5964, 0.8412], ["O", 0.8902, 0.6143, 0.8206], ["O", 0.9763, 0.3214, 0.7621], ["O", 0.5673, 0.3993, 0.8098], ["Al", 0.9386, 0.1922, 0.8551], ["O", 0.1284, 0.7593, 0.8594], ["O", 0.6836, 0.8632, 0.6566], ["O", 0.1215, 0.1362, 0.7142], ["Al", 0.1064, 0.9411, 0.7978], ["O", 0.6993, 0.6995, 0.8538], ["O", 0.2846, 0.6199, 0.6569], ["Al", 0.0957, 0.777, 0.7495], ["O", 0.7991, 0.6212, 0.9583], ["O", 0.6707, 0.6977, 0.9104], ["O", 0.3071, 0.7006, 0.9588], ["Al", 0.8155, 0.8474, 0.7579], ["O", 0.9962, 0.0168, 0.9587], ["Al", 0.8192, 0.3274, 0.6733], ["O", 0.2588, 0.4073, 0.8035], ["O", 0.9832, 0.4494, 0.6575], ["Ta", 0.1659, 0.1582, 0.9317], ["O", 0.9205, 0.778, 0.8821], ["Ta", 0.1059, 0.8134, 0.8968], ["Ta", 0.6688, 0.165, 0.9363], ["Al", 0.7848, 0.3379, 0.8838], ["O", 0.6371, 0.8136, 0.7583], ["O", 0.8118, 0.4486, 0.769], ["O", 0.2689, 0.8003, 0.9121], ["O", 0.7041, 0.0139, 0.9185], ["Ta", 0.4399, 0.2013, 0.8058], ["O", 0.4643, 0.0824, 0.7097], ["Al", 0.1226, 0.4004, 0.8217], ["O", 0.4744, 0.92, 0.7576], ["O", 0.5102, 0.5554, 0.9619], ["O", 0.6351, 0.9616, 0.7085], ["O", 0.7004, 0.3322, 0.959], ["Al", 0.6676, 0.6745, 0.9471], ["O", 0.0211, 0.8986, 0.7605], ["Al", 0.7441, 0.6331, 0.8873], ["O", 0.336, 0.7808, 0.707], ["Ta", 0.448, 0.4723, 0.7163], ["O", 0.8667, 0.8458, 0.717], ["O", 0.1101, 0.3365, 0.8592], ["O", 0.0921, 0.4825, 0.7099], ["O", 0.4067, 0.2866, 0.7032], ["O", 0.3952, 0.8278, 0.8122], ["Al", 0.8734, 0.8549, 0.8519], ["O", 0.193, 0.8676, 0.9616], ["Al", 0.5285, 0.967, 0.8313], ["O", 0.7236, 0.8497, 0.9612], ["Al", 0.0559, 0.9674, 0.7241], ["O", 0.5124, 0.6618, 0.7073], ["O", 0.8588, 0.3316, 0.9193], ["Al", 0.8457, 0.0204, 0.9429], ["O", 0.7914, 0.1621, 0.6594], ["Ta", 0.8343, 0.1468, 0.7807], ["O", 0.9482, 0.6469, 0.7232], ["O", 0.0724, 0.0565, 0.6584], ["Al", 0.2448, 0.4339, 0.8866], ["Al", 0.3375, 0.8699, 0.947], ["O", 0.4727, 0.1711, 0.7685], ["O", 0.9711, 0.9011, 0.8209], ["Al", 0.8422, 0.5008, 0.9364], ["Ta", 0.9636, 0.4538, 0.7383], ["O", 0.2475, 0.109, 0.8067], ["O", 0.1338, 0.3056, 0.9594], ["O", 0.3489, 0.1735, 0.6562], ["O", 0.886, 0.0276, 0.7651], ["O", 0.3653, 0.6693, 0.7687], ["Ta", 0.2115, 0.2161, 0.679], ["O", 0.8511, 0.6701, 0.6605], ["O", 0.1302, 0.5673, 0.8171], ["O", 0.7786, 0.175, 0.8676], ["O", 0.0108, 0.6442, 0.9199], ["O", 0.1438, 0.3203, 0.6553], ["Al", 0.2382, 0.7083, 0.7905], ["Al", 0.5304, 0.6911, 0.8503], ["O", 0.5017, 0.0169, 0.9583], ["O", 0.8149, 0.3582, 0.7103], ["O", 0.7671, 0.6794, 0.7706], ["O", 0.8663, 0.0061, 0.8638], ["Ta", 0.3295, 0.9242, 0.6882], ["Al", 0.7148, 0.0003, 0.8804], ["O", 0.2684, 0.4091, 0.6998], ["O", 0.4926, 0.4576, 0.6584], ["O", 0.5023, 0.1113, 0.8308]]}, "definitions": "The barrier for holes is the channel's valence edge less the insulator's, and that for electrons is the insulator's conduction edge less the channel's. By our own rule, the glass's valence edge passes over one filled level for every 20 anions, which in oxides usually puts it 0.2 to 0.7 eV under the highest, and with nitrogen can put it further. Its conduction edge passes over up to as many empty levels that are spread over fewer than ten atoms.", "run_times": ["r²SCAN and HSE06 on the channel's crystal (4 atoms): 11 s on 16 vCPUs (Intel Xeon).", "melt, quench and vibrations of the glass with PET-MAD, 6 runs (112 atoms): 2,034 to 2,178 s each on 4 vCPUs (AMD EPYC).", "r²SCAN relaxation of the glass in the DFT code, 6 runs (112 atoms): 104 to 454 s each on 16 vCPUs (AMD EPYC, Intel Xeon).", "levels of the glass in the DFT code, once with HSE06 and twice with dielectric-dependent PBE0, 6 runs (112 atoms): 170 to 621 s each on 16 vCPUs (AMD EPYC, Intel Xeon).", "melt and quench of the insulator on the channel with PET-MAD, 10 runs (289 atoms): 720 to 1,688 s each on 16 vCPUs (AMD EPYC, Intel Xeon).", "r²SCAN relaxation of the stack in the DFT code, 10 runs (379 atoms): 298 to 665 s each on 16 vCPUs (AMD EPYC, Intel Xeon)."]}